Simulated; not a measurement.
{"property": "core-level binding energies and their shifts (XPS)", "surface": "bare In₀.₅Ga₀.₅As(110)", "species": "N2H4 (hydrazine), adsorbed whole. 1 of its N is bonded to 1 Ga of the surface.", "structure_from": "r²SCAN+rVV10 in our DFT code relaxed it, after a search with a learned potential. It's the lowest structure found in which the adsorbate stays whole, and its reactions, which may lead lower, weren't searched for. In that functional it lies at -1.42 eV from the clean slab and the free adsorbate.", "series": ["Core levels after adsorption of N2H4 on the bare (110) faces of zinc-blende semiconductors, changing the compound"], "slab": "The slab was cut from the bulk crystal, with 5 atomic layers and a bare, relaxed back. The lowest 2 are held. Here its cell has 30 As, 15 In, 15 Ga, 2 N and 4 H in all, on 1.46 nm², which makes 0.69 of the added species per nm². The alloy is modelled as ordered, with alternate cube planes of In and Ga, so that the two alternate along the face's chains.", "definition": "A binding energy is the energy that takes one electron out of that atom's core shell, with the other electrons relaxed and the nuclei held, as in the main line of an X-ray photoelectron spectrum (XPS). It counts from the clean face's vacuum level, with the substrate's own lines held where they are on the clean face, as spectra are aligned in practice. A measured spectrum counts from the sample's Fermi level, and so lies several eV lower, so it's the distances between the lines here, the substrate's included, that compare with one. A shift is this line less the other, so that a positive one is a higher binding energy. Its initial-state part is the change in the depth of the shell's Kohn–Sham level without a hole, and its final-state part is the rest, which is negative where the hole is better screened. Satellites, multiplets and vibrations are left out.", "method": "Plane-wave PAW DFT in VASP 6.6.1, in r²SCAN, HSE06 and PBEsol, all on that one structure, with a cutoff of 450 eV, real-space projectors, Gaussian smearing of 0.05 eV, a shifted 2×2 mesh, and the Coulomb kernel cut off across the vacuum. The PAW files are As_GW, In_d, Ga_d, N_GW and H. Each energy is the difference of two self-consistent total energies, with and without the hole (ΔSCF). The hole is spherical and has no spin, and the rest of the core is frozen. The runs have no spin. The electron leaves the slab. Our own classical correction turns the thin slab, with a hole in every cell, into a thick solid with one hole. It treats the hole as a charge in a layered dielectric (after Komsa and Pasquarello, Phys. Rev. Lett. 110, 095505, 2013), whose permittivity is the slab's own answer to a field in r²SCAN. With a hole the bands' fillings are held, with few or no empty bands, so VASP's warnings of too few bands and of their order are expected. The energy is minimised until a step gains under 3 meV, or for at most 16 steps (twice, if those still gain over 30), in PBEsol from the ground state's orbitals, and then in each other functional from the last one's. That aims at the state which grows out of the ground state, though where the hole pulls an empty level down, electrons can drift into it. HSE06 took one point of that mesh, plus r²SCAN's change from there to the whole mesh. Charges are Bader's, from critic2, and count the hole's own. They're only a rough guide to a shift, since a hole makes its atom's basin swell, and the border between two atoms of one element moves easily. So a species' gain of Bader electrons overstates what the hole draws from the slab, most of all where its atom is bonded to the surface. A bond here is a distance within about 0.4 Å of the sum of two covalent radii.", "scale": "The calculation gives only differences, so each functional is made to match one measured line of each element, which no shift depends on: N 1s at 405.52 eV in NH3 gas (as given by Jana and Herbert, 2023); Ga 2p3/2 at 1116.4 eV from the Fermi level in gallium (as given by the X-Ray Data Booklet), with HSE06 made to match r²SCAN on GaMe3 gas instead; As 3d5/2 at 41.7 eV from the Fermi level in arsenic (as given by the X-Ray Data Booklet), with HSE06 made to match r²SCAN on AsH3 gas instead; In 3d5/2 at 443.9 eV from the Fermi level in indium (as given by the X-Ray Data Booklet), with HSE06 made to match r²SCAN on InMe3 gas instead. ", "known_errors": "Our lab check was on bare and ended faces of Si, Ge, diamond and SiC, small organic molecules on Si and Ge, and bare III–V faces. r²SCAN missed 31 measured shifts between two lines of one element in one sample by 0.12 eV on average, or 25% of their mean size (HSE06 by 0.12 eV and PBEsol by 0.14 eV), and by 0.6 at most, and had the right sign in 24 of the 25 of 0.2 eV or more. It missed 6 distances between lines of unlike elements by 0.17 eV on average, or 0.06% (HSE06 by 0.16 eV and PBEsol by 0.24 eV), and by 0.3 at most. In a change of those from one species or surface to another it missed by 0.23 eV, or 25% of the changes' mean size. That met our own marks. It had no case like this one, with such a species on this sort of substrate, so these values' errors may be larger. The scale of Ga, As and In is set in a metallic crystal, and carries over to other materials less well. On such scales r²SCAN's binding energies of gases were off from measurements by -0.1 to +0.1 eV for Sn, -1.2 to -0.3 eV for Ti, -1.1 to -0.3 eV for Cr, +0.3 to +0.4 eV for Fe and +0.2 to +0.9 eV for Co (at most 0.3%), and no other element was tested. A distance between such a line and another element's has that error too, and shifts between like compounds should be surer. On the molecules by which we chose the PAW files, r²SCAN's shifts differed on average from those of all-electron PySCF, whose whole core relaxes, by 0.04 eV for N (1%; 8 molecules; 0.02 eV in the final-state part alone), 0.04 eV for Ga (2%; 4 molecules; 0.29 eV in the final-state part alone), 0.07 eV for As (3%; 3 molecules; 0.03 eV in the final-state part alone) and 0.04 eV for In (2%; 3 molecules; 0.08 eV in the final-state part alone). In tests on a few insulators and semiconductors, a line moved by 0.03 eV on average and 0.16 at most with the holes twice as far apart, at the same coverage (21 holes, in PBEsol); by 0.03 eV on average and 0.10 at most with a thicker slab (9 holes, in PBEsol); by 0.01 eV on average and 0.08 at most with a finer k-mesh (15 holes, in PBEsol); by 0.03 eV on average and 0.13 at most with a cutoff of 600 eV and exact projectors (9 holes, in r²SCAN). Between our thin slabs of one compound, the distance of the substrate's own lines from each other varies by up to about 0.4 eV (0.7 in SrTiO₃). No shift of a surface species from a free molecule was checked against measurements, and such a one also has the error of the face's vacuum level. The lines are for this coverage, and include the field of the species in the other cells. In three PBEsol tests outside metals, a quarter of the coverage moved a line by 0.14 to 0.37 eV, or 14 to 27% of the species' change to the vacuum level. A line also depends on its structure: bonds 0.02 Å shorter moved one molecule's Hf 4f by 0.22 eV.", "substrate": {"about": "Its own lines are of a hole on one atom near the clean slab's middle, which is only 4 Å under its outermost atoms, moved by their initial-state shifts to the mean of that element's atoms there.", "binding_energy_eV": {"In 3d5/2": {"r²SCAN": 449.01, "HSE06": 448.97, "PBEsol": 448.91}, "Ga 2p3/2": {"r²SCAN": 1121.79, "HSE06": 1121.81, "PBEsol": 1121.62}, "As 3d5/2": {"r²SCAN": 45.48, "HSE06": 45.52, "PBEsol": 45.56}}, "electronic_permittivity_in_the_slab's_middle_in_r²SCAN": 12.2, "change_of_the_vacuum_level_from_the_clean_face's_in_r²SCAN_eV": -0.2}, "lines": [{"line": "N 1s", "atom": "N1", "which_is": "N in N2H4, bonded to 2 H and N, and to Ga of the surface", "atoms_like_it_with_itself": 1, "bond_lengths_ang": {"H": [1.02, 1.03], "N": [1.46], "surface Ga": [2.1]}, "height_over_the_clean_face's_outermost_heavy_atom_ang": 1.1, "binding_energy_eV": {"r²SCAN": 405.71, "HSE06": 405.73, "PBEsol": 405.66}, "shifts": [{"from": "free N2H4's N bonded to 2 H and N", "eV": {"r²SCAN": -0.24, "HSE06": -0.26, "PBEsol": -0.34}, "initial-state_part_in_r²SCAN_eV": 2.66, "final-state_part_in_r²SCAN_eV": -2.9}], "in_r²SCAN": {"bader_charge_without_and_with_the_hole_e": [-0.89, -1.01], "species'_gain_of_bader_electrons_with_the_hole": 0.33, "correction_for_the_hole's_images_already_included_eV": 2.14}}, {"line": "N 1s", "atom": "N2", "which_is": "N in N2H4, bonded to 2 H and N", "atoms_like_it_with_itself": 1, "bond_lengths_ang": {"H": [1.02, 1.02], "N": [1.46]}, "height_over_the_clean_face's_outermost_heavy_atom_ang": 1.9, "binding_energy_eV": {"r²SCAN": 404.71, "HSE06": 404.75, "PBEsol": 404.62}, "shifts": [{"from": "free N2H4's N bonded to 2 H and N", "eV": {"r²SCAN": -1.25, "HSE06": -1.25, "PBEsol": -1.38}, "initial-state_part_in_r²SCAN_eV": 1.27, "final-state_part_in_r²SCAN_eV": -2.52}], "in_r²SCAN": {"bader_charge_without_and_with_the_hole_e": [-0.79, -0.89], "species'_gain_of_bader_electrons_with_the_hole": 0.31, "correction_for_the_hole's_images_already_included_eV": 2.19}}, {"line": "Ga 2p3/2", "atom": "Ga3", "which_is": "surface Ga bonded to 3 As, and to N of the species", "atoms_like_it_with_itself": 1, "bond_lengths_ang": {"As": [2.46, 2.47, 2.47], "species N": [2.1]}, "height_over_the_clean_face's_outermost_heavy_atom_ang": -0.6, "binding_energy_eV": {"r²SCAN": 1121.76, "HSE06": 1121.79, "PBEsol": 1121.59}, "shifts": [{"from": "the substrate's own line", "eV": {"r²SCAN": -0.03, "HSE06": -0.02, "PBEsol": -0.03}, "initial-state_part_in_r²SCAN_eV": -0.29, "final-state_part_in_r²SCAN_eV": 0.26}], "in_r²SCAN": {"bader_charge_without_and_with_the_hole_e": [0.83, 0.77], "correction_for_the_hole's_images_already_included_eV": 1.97}}], "agreement_of_the_functionals": {"shifts_whose_sign_they_agree_on": 2, "shifts_whose_sign_they_disagree_on": 0, "other_shifts_within_0.1_eV_of_zero_in_one_or_more": 1, "their_mean_span": "0.08 eV, or 16% of the shifts' mean size"}, "clean_face's_top_atoms'_binding_energies_in_r²SCAN_eV": ["Ga bonded to 3 As, 0.8 Å deep: 1121.99"], "structure": {"about": "In Å, with z along the outward normal. The atoms with lines are numbered, and the rest of the species and the slab's nearest atoms follow.", "cell_ang": [[10.16, 0.0, 0.0], [-0.061, 14.347, 0.0], [0.0, 0.0, 21.0]], "atoms": ["N1 0.00 0.00 0.00", "N2 -1.21 0.32 0.75", "Ga3 0.51 1.13 -1.70", "H 0.77 0.05 0.66", "H -0.07 -0.99 -0.26", "H -1.98 -0.13 0.24", "H -1.35 1.32 0.62", "As -0.45 -0.27 -3.48", "As 2.94 1.29 -1.31", "As -0.41 3.34 -1.11", "As -3.77 -1.47 -1.17", "As -0.44 -3.50 -1.34"]}, "run_times": ["the ground state of a slab in VASP, in PBEsol and then r²SCAN, with its answer to a field (66 atoms): 858 s on 16 vCPUs (AMD EPYC).", "the ground state of a slab in VASP, in PBEsol and then r²SCAN and then HSE06 (66 atoms): 1,399 s on 16 vCPUs (AMD EPYC).", "a core hole of a slab in VASP, in PBEsol and then r²SCAN, 3 runs (66 atoms): 441 to 496 s each on 16 vCPUs (AMD EPYC, Intel Xeon).", "a core hole of a slab in VASP, in PBEsol and then r²SCAN and then HSE06, 3 runs (66 atoms): 790 to 1,080 s each on 16 vCPUs (Intel Xeon)."]}